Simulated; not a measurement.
{"formula": "Hf4Ir2In5", "space_group": "P2/m", "property": "plasma frequency and Fermi velocity", "method": {"name": "r²SCAN", "program": "The DFT code and BoltzTraP2 26.3.1", "known_error": "In our tests on 28 metals, its plasma frequencies missed the measured ones by 13% in the median and were mostly too high, most of all in the magnets Fe and FeSn, at 1.7 and 2.6 times the measured."}, "notes": ["BoltzTraP2 interpolated the bands from 1783 irreducible k-points. The sums over the Fermi surface are at 300 K, without spin–orbit coupling. The plasma frequency is Drude's, unscreened. All electrons are taken to have one mean free path λ, which isn't calculated. Correlations that make electrons heavier are left out."], "structure": {"cell": {"a": 7.584, "b": 3.252, "c": 9.352, "beta": 93.69}, "sites": [["Hf", "2m", 0.2913, 0, 0.5659], ["Hf", "2m", 0.3095, 0, 0.1449], ["Ir", "2n", 0.4172, 0.5, 0.3604], ["In", "1b", 0, 0.5, 0], ["In", "2n", 0.0337, 0.5, 0.3296], ["In", "2n", 0.3439, 0.5, 0.8627]], "relaxed_in": "r²SCAN", "starting_structure": "a calculated one, made by putting other elements into a structure from the Materials Project or the Crystallography Open Database and relaxing it with the learned potential PET-OMat"}, "values": {"plasma_frequency_eV": 3.64, "rms_fermi_velocity_1e5_m_per_s": 5.53, "resistivity_times_mean_free_path_1e-16_ohm_m2": 21.8, "lowest_plasma_frequency_eV": 2.21, "highest_plasma_frequency_eV": 4.79, "resistivity_times_mean_free_path_along_best_axis_1e-16_ohm_m2": 13.0, "resistivity_times_mean_free_path_along_worst_axis_1e-16_ohm_m2": 53.1}, "ground_state": {"method": "r²SCAN", "program": "dft", "energy_above_hull_meV_per_atom": 29, "magnetic_order": "none"}, "notes_on_the_results": {"notes": ["The plasma frequency is 4.79 eV along b, 3.46 at 14° from [101] and 2.21 at 23° from a, with a root mean square of 3.64. On their own k-mesh, these sums have 0.35 states per eV and atom at the Fermi level.", "The resistivity times λ is 13.0 × 10⁻¹⁶ Ω m² along b, 24.0 at 10° from [101] and 53.1 at 22° from [10−1], with a harmonic mean of 21.8."]}, "run_times": {"this_property": ["r²SCAN single point with band energies, 8 runs (11 atoms, 192 k-points): from 17 s (bands at 95 k-points) to 39 s (bands at 892 k-points) on 16 vCPUs (AMD EPYC), summing to 3.8 min.", "BoltzTraP2, band interpolation and Boltzmann transport, 4 runs (11 atoms, 7 bands): from 4 s (95 irreducible k-points) to 15 s (1,783 irreducible k-points) on 4 vCPUs (AMD EPYC), summing to 28 s.", "Together these used 62 vCPU-minutes."]}}